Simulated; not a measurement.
{"molecule": "La(tBu)Cl2", "what": "The cross section and rate for the ionisation of (tert-butyl)dichlorolanthanum by electrons, with its polarisability, in the gas", "formula": "C4H9Cl2La", "ligands": {"tBu": "tert-butyl"}, "about": "Each species is calculated as one molecule in vacuum, in its lowest form found. Molecules are chosen to fill series, and some have never been made.", "note": "La(tBu)Cl2 has 2 further La–C contacts at a bonding distance (2.92, 2.93 Å) and 2 further La–H contacts at a bonding distance (2.64 Å).", "series": ["The ions of M(tBu)Cl2, in the gas", "The ions of LaCl2X, in the gas"], "method": {"structure": "The lowest form found of the neutral, a singlet, from starts that the learned potential OrbMol-v2 proposed. It was relaxed in ωB97X-D3(BJ), in PySCF.", "cross_section": "The binary-encounter-Bethe (BEB) model of Kim and Rudd (Phys. Rev. A 50, 3954), a formula with no fitted constant, on the binding and kinetic energies of Hartree–Fock orbitals from PySCF 2.15.1. Those are in def2-TZVP. The level with the largest share (100%) of the orbital that ωB97X-D3(BJ)'s ion lacks is moved to ωB97M-V's vertical ionisation energy, as is any that lies above that, and the others keep Hartree–Fock's energies, which are often too deep. The rates depend strongly on those levels, so they're rougher than the peak. It's the total over all the ions that a collision gives, but leaves out excitation followed by autoionisation. Orbitals of like energies are listed together. Atoms beyond Ne have that basis uncontracted, and SBKJC core potentials, after Huo and Kim (Chem. Phys. Lett. 319, 576). Ionisation from those cores is left out.", "on_G₀W₀'s_levels": "The same sum, on ωB97X-D3(BJ)'s orbitals in that basis, with their binding energies from PySCF's G₀W₀ (density-fitted, by analytic continuation), and with no level moved. Each estimates a band of the photoelectron spectrum, without spin–orbit coupling, though beyond about 20 eV a real band often breaks up into satellites. Levels that DFT puts deeper than 40 eV only keep DFT's energies, and are marked so. A level's make-up is Löwdin's, in the free atoms' orbitals.", "dipole_and_polarisability": "ωB97M-V without its VV10 term, in PySCF, with all electrons in x2c-TZVPPall and diffuse functions. The polarisability is the electronic part alone, from the dipole in small static fields."}, "checks_against_measurements": ["On 1 measured peak cross section of a transition metal's compound, BEB on Hartree–Fock's levels is off by 0.30 Å² (2.0%), but that is too few to judge. BEB on G₀W₀'s levels is off by 9.7%.", "The rates, and the cross sections away from the peak, aren't checked.", "On 23 measured first photoelectron bands of transition metals' compounds (mostly closed shells), G₀W₀ is off by a mean of 0.25 eV (2.6%) and at most 0.7 eV, which passes the limit of 5% that was set beforehand. Their deeper levels aren't checked.", "On 16 measured polarisabilities (of hydrides, halides, three metallocenes and OsO4), ωB97M-V is off by a mean of 0.31 Å³ (3.6%), which passes the limit of 6% that was set beforehand, as do its trends. It had no case like this one, so this counts as unchecked."], "vertical_ionisation_energy_eV": {"ωB97M-V": 7.77, "PBE0-D3(BJ)": 7.65, "r²SCAN-D4": 7.52, "B2GP-PLYP-D3(BJ)": 7.74, "CCSD(T)": 7.83}, "Hartree–Fock_orbitals_[binding_eV,kinetic_eV,electrons]": [[8.5, 31.4, 2, "moved to the ionisation energy"], [11.6, 22.4, 6], [11.7, 21.4, 2], [12.0, 24.0, 2], [12.4, 23.1, 2], [13.3, 33.9, 4], [14.5, 28.2, 2], [14.9, 26.3, 2], [15.3, 26.3, 2], [16.8, 25.1, 6], [20.3, 34.9, 2], [25.7, 33.1, 4], [26.8, 22.7, 4], [28.1, 25.6, 2], [28.9, 22.0, 2], [29.9, 17.7, 2], [30.4, 28.1, 2], [49.2, 16.9, 2], [305.7, 435.9, 8]], "BEB_cross_section_Å²": {"8 eV": 0.055, "10 eV": 0.556, "12 eV": 1.18, "15 eV": 3.87, "20 eV": 8.91, "30 eV": 15.6, "50 eV": 21.2, "70 eV": 22.2, "100 eV": 21.4, "200 eV": 16.6, "500 eV": 9.59, "1000 eV": 5.76}, "its_peak": {"eV": 70, "Å²": 22.2}, "BEB_rate_coefficient_for_Maxwellian_electrons_m³_per_s": {"kT = 2 eV": {"value": 8.4e-16, "with_the_methods'_highest_and_lowest_ionisation_energies": [8.1e-16, 9.4e-16]}, "kT = 3 eV": {"value": 5.6e-15, "with_the_methods'_highest_and_lowest_ionisation_energies": [5.6e-15, 6e-15]}, "kT = 5 eV": {"value": 3.3e-14, "with_the_methods'_highest_and_lowest_ionisation_energies": [3.3e-14, 3.4e-14]}, "kT = 10 eV": {"value": 1.6e-13, "with_the_methods'_highest_and_lowest_ionisation_energies": [1.6e-13, 1.6e-13]}}, "on_G₀W₀'s_levels": {"G₀W₀_levels_[binding_eV,kinetic_eV,electrons,make-up]": [[7.9, 31.9, 2, "55% C 2p"], [10.8, 22.8, 4, "96% Cl 3p"], [11.0, 21.9, 4, "92% Cl 3p"], [11.2, 24.0, 2, "86% Cl 3p"], [11.6, 23.1, 2, "86% Cl 3p"], [12.3, 34.5, 4, "73% C 2p, 22% H 1s"], [13.6, 28.9, 2, "57% C 2p, 40% H 1s"], [14.0, 26.8, 2, "61% C 2p, 36% H 1s"], [14.4, 26.9, 2, "57% C 2p, 36% H 1s"], [15.6, 25.6, 6, "66% C 2p, 28% H 1s"], [18.2, 35.9, 2, "42% C 2p, 27% C 2s"], [22.7, 34.8, 4, "45% C 2s, 32% H 1s"], [22.9, 18.8, 4, "72% Cl 3s"], [24.8, 32.0, 2, "42% C 2s, 23% La 5p"], [26.4, 24.2, 4, "78% La 5p"], [26.6, 20.1, 2, "77% La 5p"], [44.4, 17.2, 2, "97% La 5s", "DFT's"], [279.8, 435.5, 8, "99% C 1s", "DFT's"]], "BEB_cross_section_Å²": {"8 eV": 0.0217, "10 eV": 0.497, "12 eV": 1.67, "15 eV": 5.04, "20 eV": 10.8, "30 eV": 18.4, "50 eV": 24.2, "70 eV": 25.1, "100 eV": 23.9, "200 eV": 18.4, "500 eV": 10.5, "1000 eV": 6.3}, "its_peak": {"eV": 68, "Å²": 25.1}, "BEB_rate_coefficient_for_Maxwellian_electrons_m³_per_s": {"kT = 2 eV": 9.9e-16, "kT = 3 eV": 6.9e-15, "kT = 5 eV": 4e-14, "kT = 10 eV": 1.9e-13}, "agreement": "Its first level, at 7.90 eV, is 2% above ωB97M-V's vertical ionisation energy. Its peak is 13% above that on Hartree–Fock's levels, and its rate at kT = 3 eV is 22% above theirs."}, "in_ωB97M-V": {"dipole_moment_D": 5.14, "mean_polarisability_Å³": 19.0}, "atoms_in_ωB97X-D3(BJ)_Å": "La 0.000 0.000 0.000; C 1.000 0.508 -2.705; C 1.807 0.713 -1.428; C 2.642 -0.528 -1.137; C 2.599 2.009 -1.400; H 0.439 1.411 -2.994; H 0.239 -0.315 -2.612; H 1.610 0.186 -3.571; H 2.014 -1.434 -0.917; H 3.299 -0.393 -0.263; H 3.263 -0.858 -1.992; H 3.110 2.144 -0.432; H 1.942 2.883 -1.551; H 3.378 2.050 -2.188; Cl -2.145 1.447 -0.436; Cl 0.897 -0.407 2.430", "run_times": ["ωB97X-D3(BJ) relaxations of a neutral species, with its vibrations, and its single points in four functionals and with spin–orbit coupling, and its ions at that structure, its Hartree–Fock orbitals and its dipole in small fields, in PySCF (16 atoms): 780 s on 8 vCPUs (Intel Xeon).", "ωB97X-D3(BJ) single points of a neutral and its cation, with the neutral's Hartree–Fock orbitals and G0W0 levels, in PySCF (16 atoms): 165 s on 8 vCPUs (AMD EPYC)."]}